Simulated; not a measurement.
{"formula": "C13H8Co2MoO7", "space_group": "P-1", "property": "effective masses", "method": {"name": "r²SCAN+rVV10 without spin–orbit coupling or phonons, as the bare bands' conductivity masses, averaged over each edge's carriers at 300 K", "program": "The DFT code and BoltzTraP2 26.3.1"}, "notes": ["A carrier's mass is the harmonic mean over directions.", "The distance to the next band is the least at one k-point, among the states within 0.1 eV of the edge.", "A density-of-states mass gives the effective density of states at 300 K, and can lie under the conductivity mass where a band isn't parabolic.", "Values are capped at 50 mₑ. A heavier mass is only rough, and the interpolation's noise can make it far too light.", "Coordinates of k are in the reciprocal axes of the conventional cell."], "caution": "Some of these results are doubtful; see the notes after them.", "values": {"electron_mass_mₑ": "over 50", "electron_masses_by_direction_mₑ": {"at 5° from a": 39, "at 26° from [011]": "over 50", "at 10° from [01−1]": "over 50"}, "electron_density_of_states_mass_mₑ": 17, "effective_density_of_conduction_states_at_300_K_per_cm3": 1.8e+21, "conduction_bottom_at": "zone-boundary point k = (0, 0.5, −0.5)", "distance_to_the_next_conduction_band_eV": 0.25, "hole_mass_mₑ": "over 50", "hole_masses_by_direction_mₑ": {"at 12° from [111]": 47, "at 2° from [1−1−1]": "over 50", "at 9° from [01−1]": "over 50"}, "hole_density_of_states_mass_mₑ": 17, "effective_density_of_valence_states_at_300_K_per_cm3": 1.7e+21, "valence_top_at": "zone-boundary point k = (0.5, −0.5, 0)", "distance_to_the_next_valence_band_eV": 0.11}, "structure": {"cell": {"a": 9.149, "b": 9.423, "c": 9.841, "alpha": 111.17, "beta": 116.45, "gamma": 96.85}, "sites": [["Co", "2i", 0.0581, 0.0227, 0.3015], ["Co", "2i", 0.1859, 0.1986, 0.7767], ["Mo", "2i", 0.0914, 0.9033, 0.5244], ["H", "2i", 0.0156, 0.5406, 0.4077], ["H", "2i", 0.1664, 0.7286, 0.7492], ["H", "2i", 0.2028, 0.6687, 0.3066], ["H", "2i", 0.4336, 0.9754, 0.8503], ["H", "2i", 0.4534, 0.9402, 0.5776], ["H", "2i", 0.4702, 0.6133, 0.684], ["H", "2i", 0.403, 0.4758, 0.1944], ["H", "2i", 0.5365, 0.4525, 0.5895], ["C", "2i", 0.0973, 0.1835, 0.2602], ["C", "2i", 0.1273, 0.6492, 0.4882], ["C", "2i", 0.1644, 0.9131, 0.2135], ["C", "2i", 0.137, 0.3715, 0.8581], ["C", "2i", 0.1792, 0.1303, 0.5576], ["C", "2i", 0.1691, 0.0789, 0.8889], ["C", "2i", 0.2039, 0.7492, 0.6666], ["C", "2i", 0.224, 0.7178, 0.4338], ["C", "2i", 0.3428, 0.2439, 0.6072], ["C", "2i", 0.3467, 0.8797, 0.7211], ["C", "2i", 0.3596, 0.8598, 0.5777], ["C", "2i", 0.41, 0.2787, 0.9207], ["C", "2i", 0.4956, 0.5024, 0.6795], ["O", "2i", 0.121, 0.2869, 0.229], ["O", "2i", 0.1122, 0.4863, 0.9225], ["O", "2i", 0.2258, 0.8398, 0.1478], ["O", "2i", 0.2553, 0.0712, 0.0155], ["O", "2i", 0.335, 0.3916, 0.6259], ["O", "2i", 0.4434, 0.6711, 0.9843], ["O", "2i", 0.4742, 0.2111, 0.6337]], "relaxed_in": "r²SCAN+rVV10", "starting_structure": "a measured one from the Crystallography Open Database"}, "ground_state": {"method": "r²SCAN+rVV10", "program": "dft", "energy_above_hull_meV_per_atom": 343, "magnetic_order": "none"}, "notes_on_the_results": {"notes": ["Electrons, whose edge lies at the zone-boundary point k = (0, 0.5, −0.5): 39.2 mₑ at 5° from a, 93 at 26° from [011] and 580 at 10° from [01−1], with a harmonic mean of 79. Their density-of-states mass, with all bands and valleys, is 17.2 mₑ. At the edge's own wavevector, the next band lies 0.34 eV higher. Among the states within 0.1 eV of the edge, that vertical distance falls to about 0.25 eV.", "Holes, whose edge lies at the zone-boundary point k = (0.5, −0.5, 0): 46.9 mₑ at 12° from [111], 130 at 2° from [1−1−1] and 300 at 9° from [01−1], with a harmonic mean of 93. Their density-of-states mass, with all bands and valleys, is 16.5 mₑ. At the edge's own wavevector, the next band lies 0.14 eV lower. Among the states within 0.1 eV of the edge, that vertical distance falls to about 0.11 eV.", "HSE06 puts the conduction bottom at Γ, so the electrons' masses may differ from these.", "HSE06 puts the valence top at Γ, so the holes' masses may differ from these.", "The remaining notes are on the crystal's structure and ground state.", "Its volume ends 6% smaller than in the measured structure from which it began. The calculation leaves out thermal and zero-point expansion.", "In our tests on crystals of molecules, so narrow a gap in r²SCAN+rVV10 was typically 40 to 50% narrower than HSE06's."], "on_the_method": {"known_error": "We have no test on crystals of molecules or on bands as narrow as its electrons' and holes', whose masses depend strongly on the functional, and whose real carriers often hop as small polarons."}}, "run_times": {"this_property": ["r²SCAN+rVV10 single point with band energies, 5 runs (62 atoms, 3×3×3 k-mesh): from 20 s (bands at 2 k-points) to 3.0 min (bands at 320 k-points) on 16 vCPUs (Intel Xeon), summing to 7.6 min.", "BoltzTraP2, band interpolation and Boltzmann transport (62 atoms, 7 bands, 51 irreducible k-points): 5 s on 4 vCPUs (AMD EPYC).", "Together these used 2.0 vCPU-hours."]}}